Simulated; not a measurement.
{"formula": "ScZrFeCu", "space_group": "F-43m", "property": "magnetic ground state among collinear orders", "method": {"name": "r²SCAN", "program": "dft", "known_error": "On metals of V to Ni other than oxides and halides in our tests, it told rightly whether a magnet has a net moment or is an antiferromagnet in 82 of 96, made strong magnets' net moments 14% too large on average, and gave moments to 13 of 22 that have no magnetic order. Its competing phases and elements may have used any of our builds. Put on one zero, their energies agreed within 0.13 meV per atom in nine of ten, but about one magnetic run in fifty ended in another state."}, "notes": ["The moments are spins alone, and a site's is that within a sphere whose radius is about 0.4 of its atom's shortest bond.", "Moments that are too large can reverse the polarisation's sign, as they do in iron.", "r²SCAN puts the magnetic metals Cr, Fe and Co too low in energy beside many of their compounds, so one that has been made can seem unstable, most of all where that element is among its competing phases.", "In our tests r²SCAN made most magnetic metals' net moments too large, a few by over half. A weak moment can be several times too large, and even a large one may not be real."], "caution": "Some of these results are doubtful; see the notes after them.", "values": {"magnetic_order": "ferromagnetic", "kind_of_order_is_decided_in_this_method": true, "net_moment_μB_per_formula_unit": 0.5, "magnetisation_T": 0.088, "site_moments_μB": {"Sc": -0.27, "Zr": -0.39, "Fe": 1.76, "Cu": -0.06}, "spin_polarisation_at_fermi_level_percent": -33, "list_of_orders": [{"order": "parallel spins", "energy_meV_per_magnetic_atom": 0}, {"order": "spins opposed in 2/3 of the Fe–Fe pairs at 4.55 Å and 1/3 at 6.43 Å", "energy_meV_per_magnetic_atom": 13.0}, {"order": "spins opposed in 1/3 of the Fe–Fe pairs at 4.55 Å and 1/3 at 6.43 Å", "energy_meV_per_magnetic_atom": 16.0}, {"order": "spins opposed in 2/3 of the Fe–Fe pairs at 4.55 Å and none at 6.43 Å", "energy_meV_per_magnetic_atom": 16.0}]}, "structure": {"cell": {"a": 6.428}, "sites": [["Sc", "4a", 0, 0, 0], ["Zr", "4b", 0.5, 0.5, 0.5], ["Fe", "4c", 0.25, 0.25, 0.25], ["Cu", "4d", 0.75, 0.75, 0.75]], "relaxed_in": "r²SCAN", "starting_structure": "a calculated one from the Alexandria database"}, "ground_state": {"method": "r²SCAN", "program": "dft", "energy_above_hull_meV_per_atom": 143}, "notes_on_the_results": {"notes": ["By their coarse meshes of k-points, the list's energies can be several meV off.", "The polarisation is averaged over about 0.1 eV, and is negative since it favours the minority spin.", "The opposed moments on Sc and Zr are too small to count in the order's name, and over 0.5 μB they would make it ferrimagnetic.", "This is the lowest state found from ten collinear starts. The list's distances and energies, per Fe, are from rougher runs with fewer k-points, on the structure relaxed from parallel spins. With the two compared states relaxed and with the full k-points, the best other state (spins opposed in 2/3 of the pairs at 4.55 Å and none at 6.43 Å) lies 23 meV per Fe higher. The list leaves out further states, from +61 up."]}}